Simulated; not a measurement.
{"formula": "KMgCrF6", "space_group": "P-31c", "property": "effective masses", "method": {"name": "r²SCAN+U without spin–orbit coupling or phonons, as the bare bands' conductivity masses, averaged over each edge's carriers at 300 K", "program": "The DFT code and BoltzTraP2 26.3.1"}, "notes": ["A carrier's mass is the harmonic mean over directions.", "The distance to the next band is the least at one k-point, among the states within 0.1 eV of the edge.", "A density-of-states mass is that of one band with both spins which would hold as many carriers.", "The moments are held in their order, which a real crystal may have lost at 300 K. Another order, even of nearly the same energy, can halve or double a heavy mass.", "Values are capped at 50 mₑ. A heavier mass is only rough, and the interpolation's noise can make it far too light.", "These masses can depend strongly on the U, and with the same U two codes differed by a quarter in one of our tests. Real carriers in such a crystal may hop as small polarons, which are left out.", "Coordinates of k are in the reciprocal axes of the conventional cell.", "The remaining notes are on the crystal's structure and ground state.", "In our tests on five chlorides and bromides, the gap in r²SCAN with a U was up to 1.5 eV too narrow. We have tested no fluoride, whose gap may be several eV too narrow.", "r²SCAN+U can choose the wrong magnetic order, or give one to a crystal that really has none."], "caution": "Some of these results are doubtful; see the notes after them.", "values": {"electron_mass_mₑ": 29, "electron_masses_by_direction_mₑ": {"in the ab plane": 21, "along c": "over 50"}, "electron_density_of_states_mass_mₑ": 22, "effective_density_of_conduction_states_at_300_K_per_cm3": 2.5e+21, "conduction_bottom_at": "near k = (0.67, −0.33, 0.37)", "distance_to_the_next_conduction_band_of_its_spin_eV": 0.0, "distance_to_the_conduction_bottom_of_the_other_spin_eV": 0.86, "hole_mass_mₑ": "over 50", "hole_masses_by_direction_mₑ": {"in the ab plane": "over 50", "along c": "over 50"}, "hole_density_of_states_mass_mₑ": 27, "effective_density_of_valence_states_at_300_K_per_cm3": 3.5e+21, "valence_top_at": "M", "distance_to_the_next_valence_band_of_its_spin_eV": 0.0, "distance_to_the_valence_top_of_the_other_spin_eV": 2.4}, "structure": {"cell": {"a": 5.21, "c": 11.436}, "sites": [["K", "2b", 0, 0, 0], ["Mg", "2c", "1/3", "2/3", 0.25], ["Cr", "2d", "2/3", "1/3", 0.25], ["F", "12i", 0.0106, 0.3778, 0.6575]], "relaxed_in": "r²SCAN+U (U = 1 eV on Cr)", "starting_structure": "a calculated one from the Alexandria database"}, "ground_state": {"method": "r²SCAN+U", "program": "dft", "energy_above_hull_meV_per_atom": 8, "magnetic_order": "ferromagnetic", "kind_of_order_is_decided_in_this_method": false}, "notes_on_the_results": {"notes": ["The conduction band comes within 0.02 eV of its bottom at M too.", "Electrons, whose edge lies at a point near k = (0.67, −0.33, 0.37): 21.2 mₑ in the ab plane and 140 along c, with a harmonic mean of 29.5. Their band comes within 0.02 eV of that edge at M, where the gap counts as direct. Their density-of-states mass, that of one band with both spins which would hold as many carriers as all their valleys do, is 21.7 mₑ. Two bands of one spin meet at the edge, to within 5 meV. The other spin's edge lies about 0.86 eV higher.", "Holes, whose edge lies at M: 70 mₑ in the ab plane and 240 along c, with a harmonic mean of 91. Their density-of-states mass, that of one band with both spins which would hold as many carriers as all their valleys do, is 26.7 mₑ. At the edge's own wavevector, the next band of its spin lies 0.03 eV lower. Among the states within 0.1 eV of the edge, that vertical distance falls to zero. The other spin's edge lies about 2.40 eV lower.", "The remaining notes are on the crystal's structure and ground state.", "The magnetic order is undecided, since the lowest states are too close to rank with confidence."], "on_the_method": {"known_error": "We have no test on magnets or on bands as narrow as its electrons' and holes', whose masses depend strongly on the functional and the U, and whose real carriers often hop as small polarons."}}, "run_times": {"this_property": ["r²SCAN+U single point with band energies, 5 runs (18 atoms, 196 k-points, spin-polarised): from 8 s (bands at 1 k-point) to 35 s (bands at 320 k-points) on 16 vCPUs (AMD EPYC), summing to 90 s.", "BoltzTraP2, band interpolation and Boltzmann transport (18 atoms, 10 bands, 35 irreducible k-points): 8 s on 4 vCPUs (AMD EPYC).", "Together these used 25 vCPU-minutes."]}}